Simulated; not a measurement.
{"formula": "Eu2SiN3", "space_group": "Cmce", "property": "orbital make-up of the electronic states", "method": {"name": "r²SCAN, with Löwdin's projections of the states", "program": "our DFT code", "known_error": "In our tests on 61 crystals, our DFT code and VASP agreed within 0.05 eV on a centre and 1 point on a share nine times in ten, but another choice of orbitals often changes a share by 10 to 60% of itself, and typically moves a centre by 0.1 eV, or by 0.3 for an early metal's d and 0.7 for a metal's p."}, "notes": ["Our DFT code projects the states on free atoms' orbitals, made orthogonal by Löwdin's method, and our own script averages over energy, so counts and shares are approximate.", "A shell's centre is the mean energy of the middle 80% of its filled states, over all its element's atoms, and its marks are the means around their 10% and 90% points. Its count includes its share of the bonds, so a formally empty shell has one too.", "What a shell has below the lowest energy that is counted, as in the 2s bands of N, O and F, is left out, so its count can be short.", "Energies are from the Fermi level, and states are counted down to −12 eV. A shell may have gaps between its marks, so its centre is a mean and needn't be a level. Weight in a distant band can pull a mark far out, and the centre too.", "Densities of states are of both spins, and are converged to about 5%, except beside narrow peaks and in dips. Those at the Fermi level are averaged over about 0.1 eV, so beside a steep edge they take in its tail.", "The rest of the states lies in shells that aren't named, such as most elements' outer s, or in no orbital, as between the atoms. Most metals' empty p shells aren't projected on, so their neighbours' counts and shares take in part of that weight.", "The d shell of Eu is wide enough to take in part of the neighbours' states, so its weight in the filled states and at the Fermi level can be too high.", "These states are calculated without spin–orbit coupling, which would split Eu 4f.", "The remaining notes are on the crystal's structure and ground state.", "r²SCAN can make the volume of a compound of divalent Eu 5% too small.", "r²SCAN can choose the wrong magnetic order in a metal."], "caution": "The crystal's structure or ground state is in some doubt; see the notes after the results.", "values": {"filled_shells": {"Eu 5d": {"electrons_per_atom": 1.2, "centre_eV": -3.09, "lower_mark_eV": -5.3, "upper_mark_eV": -1.5}, "Eu 4f": {"electrons_per_atom": 6.6, "centre_eV": -0.5, "lower_mark_eV": -1.0, "upper_mark_eV": -0.1}, "Si 3p": {"electrons_per_atom": 1.1, "centre_eV": -5.21, "lower_mark_eV": -7.7, "upper_mark_eV": -3.2}, "N 2p": {"electrons_per_atom": 4.2, "centre_eV": -3.16, "lower_mark_eV": -6.1, "upper_mark_eV": -1.7}}, "states_at_the_fermi_level_per_eV_per_atom": 0.93, "mean_states_per_eV_per_atom_in_ranges_from_the_fermi_level": {"−1.5 to 0 eV": 1.47, "−0.3 to 0 eV": 1.83, "0 to 0.3 eV": 0.53, "0 to 1.5 eV": 0.12}, "shares_at_the_fermi_level_percent": {"Eu 4f": 89, "N 2p": 7, "Eu 5d": 3, "the rest": 1}, "states_at_the_fermi_level_per_eV_per_atom_of_its_element": {"Eu 5d": 0.077, "Eu 4f": 2.48, "Si 3p": 0.01, "N 2p": 0.13}}, "structure": {"cell": {"a": 5.419, "b": 10.607, "c": 11.642}, "sites": [["Eu", "8f", 0, 0.0516, 0.1439], ["Eu", "8f", 0, 0.1408, 0.5757], ["Si", "8f", 0, 0.2429, 0.3353], ["N", "8e", 0.25, 0.2801, 0.25], ["N", "8f", 0, 0.0808, 0.3665], ["N", "8f", 0, 0.1587, 0.9551]], "relaxed_in": "r²SCAN", "starting_structure": "a measured one from the Crystallography Open Database"}, "ground_state": {"method": "r²SCAN", "program": "our DFT code", "energy_above_hull_meV_per_atom": 0, "magnetic_order": "ferromagnetic"}, "notes_on_the_results": {"notes": ["Within 1.5 eV of the Fermi level the density of states, per eV and atom and averaged over about 0.1 eV, is highest (3.19) at −0.55 eV. It stays above half of that from −0.83 to −0.08 eV. Unaveraged, it is under 0.002, as in a gap or a very light band, from about +0.48 to +1.28 eV.", "The remaining notes are on the crystal's structure and ground state.", "Its Eu has a moment of about 6 μB, which marks it as trivalent, or nearly so. The real trivalent ion has no moment in its ground state, since its orbital moment, which is left out here, cancels its spin. r²SCAN also puts its one empty majority-spin 4f level at or just above the Fermi level, which closes any real gap or makes it far too narrow.", "r²SCAN puts europium's filled 4f states too high, which often closes a gap, and then makes its magnetic order unreliable. In that functional the crystal's electrons nearly fill whole bands, so the real one may well be a semiconductor."]}, "run_times": {"this_property": ["Our DFT code, r²SCAN single point with density of states (24 atoms, 192 k-points, 1,176-point k-mesh for the density of states, spin-polarised): 3.8 min on 16 vCPUs (AMD EPYC)."]}}